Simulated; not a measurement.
{"formula": "NaGdCl4", "space_group": "P-1", "property": "infrared spectrum", "method": {"name": "r²SCAN+rVV10, from the harmonic vibrations at Γ and the Born charges, with those charges from Berry phases, and with the electronic permittivity in HSE06", "program": "dft", "known_error": "In our tests of r²SCAN on 200 measured infrared and Raman lines of 41 crystals, half of the frequencies were within 1.6% and nine in ten within 7%, soft ones worst, but no intensity was compared with a measurement; none of those tests was on a magnet."}, "notes": ["In our tests HSE06's electronic permittivity was 5% below the measured one in MnO, and 7 to 25% below PBEsol+U's in four oxides.", "By symmetry, the optical modes are 18Ag, seen in Raman spectra alone; and 15Au, seen in infrared spectra alone.", "Only a few kinds of bond are examined in naming a mode's motion, so it may also stretch others.", "The lines are at their harmonic, transverse frequencies. Stability away from Γ wasn't calculated. Intensities are areas, averaged over directions and for a mole of the formula as it's written. A relative one has the largest as 100, and is null where symmetry forbids the line. Only the main shares of the kinetic energy are given.", "The remaining notes are on the crystal's structure and ground state.", "The gap of a halide in r²SCAN+rVV10 is typically 25 to 35% too narrow, by our tests.", "r²SCAN+rVV10 can choose the wrong magnetic order, or give one to a crystal that really has none."], "caution": "Some of these results are doubtful; see the notes after them.", "values": {"infrared_active_lines": 15, "strongest_line_cm-1": 244, "its_intensity_km_per_mol": 177, "total_intensity_km_per_mol": 986, "highest_polar_longitudinal_frequency_cm-1": 305, "lines": [{"frequency_cm-1": 60, "symmetry": "Ag", "relative_intensity": null, "raman_active": true, "kinetic_energy": "Cl 92%"}, {"frequency_cm-1": 67, "symmetry": "Ag", "relative_intensity": null, "raman_active": true, "kinetic_energy": "Cl 93%"}, {"frequency_cm-1": 75, "symmetry": "Au", "relative_intensity": 7, "raman_active": false, "kinetic_energy": "Cl 90%"}, {"frequency_cm-1": 78, "symmetry": "Ag", "relative_intensity": null, "raman_active": true, "kinetic_energy": "Gd 74%, Cl 21%"}, {"frequency_cm-1": 80, "symmetry": "Au", "relative_intensity": 4, "raman_active": false, "kinetic_energy": "Cl 82%"}, {"frequency_cm-1": 88, "symmetry": "Ag", "relative_intensity": null, "raman_active": true, "kinetic_energy": "Gd 39%, Cl 31%, Na 30%"}, {"frequency_cm-1": 95, "symmetry": "Au", "relative_intensity": 10, "raman_active": false, "kinetic_energy": "Cl 40%, Na 32%, Gd 28%"}, {"frequency_cm-1": 98, "symmetry": "Ag", "relative_intensity": null, "raman_active": true, "kinetic_energy": "Gd 63%, Cl 23%"}, {"frequency_cm-1": 105, "symmetry": "Ag", "relative_intensity": null, "raman_active": true, "kinetic_energy": "Cl 58%, Na 25%, Gd 17%"}, {"frequency_cm-1": 115, "symmetry": "Au", "relative_intensity": 41, "raman_active": false, "kinetic_energy": "Cl 77%, Gd 19%"}, {"frequency_cm-1": 116, "symmetry": "Ag", "relative_intensity": null, "raman_active": true, "kinetic_energy": "Cl 64%, Gd 20%, Na 15%"}, {"frequency_cm-1": 128, "symmetry": "Ag", "relative_intensity": null, "raman_active": true, "kinetic_energy": "Cl 65%, Na 28%"}, {"frequency_cm-1": 130, "symmetry": "Au", "relative_intensity": 21, "raman_active": false, "kinetic_energy": "Na 65%, Cl 29%", "motion": "stretches Na–Cl"}, {"frequency_cm-1": 143, "symmetry": "Au", "relative_intensity": 86, "raman_active": false, "kinetic_energy": "Na 66%, Cl 31%", "motion": "stretches Na–Cl"}, {"frequency_cm-1": 149, "symmetry": "Au", "relative_intensity": 64, "raman_active": false, "kinetic_energy": "Cl 65%, Na 31%", "motion": "stretches Na–Cl and Gd–Cl"}, {"frequency_cm-1": 151, "symmetry": "Au", "relative_intensity": 11, "raman_active": false, "kinetic_energy": "Cl 87%", "motion": "stretches Na–Cl and Gd–Cl"}, {"frequency_cm-1": 151, "symmetry": "Ag", "relative_intensity": null, "raman_active": true, "kinetic_energy": "Na 65%, Cl 22%", "motion": "stretches Na–Cl"}, {"frequency_cm-1": 156, "symmetry": "Ag", "relative_intensity": null, "raman_active": true, "kinetic_energy": "Cl 54%, Na 34%", "motion": "stretches Na–Cl"}, {"frequency_cm-1": 167, "symmetry": "Au", "relative_intensity": 18, "raman_active": false, "kinetic_energy": "Cl 68%, Na 31%", "motion": "stretches Na–Cl"}, {"frequency_cm-1": 171, "symmetry": "Ag", "relative_intensity": null, "raman_active": true, "kinetic_energy": "Na 69%, Cl 23%", "motion": "stretches Na–Cl"}, {"frequency_cm-1": 173, "symmetry": "Au", "relative_intensity": 24, "raman_active": false, "kinetic_energy": "Cl 75%, Na 16%"}, {"frequency_cm-1": 174, "symmetry": "Ag", "relative_intensity": null, "raman_active": true, "kinetic_energy": "Cl 95%", "motion": "stretches Gd–Cl"}, {"frequency_cm-1": 182, "symmetry": "Au", "relative_intensity": 49, "raman_active": false, "kinetic_energy": "Cl 88%", "motion": "stretches Gd–Cl"}, {"frequency_cm-1": 189, "symmetry": "Ag", "relative_intensity": null, "raman_active": true, "kinetic_energy": "Cl 97%", "motion": "stretches Gd–Cl"}, {"frequency_cm-1": 209, "symmetry": "Au", "relative_intensity": 56, "raman_active": false, "kinetic_energy": "Cl 66%, Gd 28%", "motion": "stretches Gd–Cl"}, {"frequency_cm-1": 217, "symmetry": "Ag", "relative_intensity": null, "raman_active": true, "kinetic_energy": "Cl 91%", "motion": "stretches Gd–Cl"}, {"frequency_cm-1": 223, "symmetry": "Ag", "relative_intensity": null, "raman_active": true, "kinetic_energy": "Cl 97%", "motion": "stretches Gd–Cl"}, {"frequency_cm-1": 229, "symmetry": "Au", "relative_intensity": 50, "raman_active": false, "kinetic_energy": "Cl 90%", "motion": "stretches Gd–Cl"}, {"frequency_cm-1": 238, "symmetry": "Ag", "relative_intensity": null, "raman_active": true, "kinetic_energy": "Cl 90%", "motion": "stretches Gd–Cl"}, {"frequency_cm-1": 244, "symmetry": "Au", "relative_intensity": 100, "raman_active": false, "kinetic_energy": "Cl 83%, Gd 16%", "motion": "stretches Gd–Cl"}, {"frequency_cm-1": 246, "symmetry": "Ag", "relative_intensity": null, "raman_active": true, "kinetic_energy": "Cl 96%", "motion": "stretches Gd–Cl"}, {"frequency_cm-1": 275, "symmetry": "Au", "relative_intensity": 16, "raman_active": false, "kinetic_energy": "Cl 98%", "motion": "stretches Gd–Cl"}, {"frequency_cm-1": 275, "symmetry": "Ag", "relative_intensity": null, "raman_active": true, "kinetic_energy": "Cl 89%", "motion": "stretches Gd–Cl"}]}, "structure": {"cell": {"a": 6.517, "b": 6.684, "c": 6.936, "alpha": 89.78, "beta": 88.49, "gamma": 80.25}, "sites": [["Na", "2i", 0.2234, 0.1899, 0.0434], ["Gd", "2i", 0.2114, 0.7014, 0.443], ["Cl", "2i", 0.0589, 0.497, 0.7504], ["Cl", "2i", 0.0861, -0.0042, 0.7177], ["Cl", "2i", 0.3987, 0.7833, 0.1233], ["Cl", "2i", 0.4221, 0.3032, 0.3836]], "relaxed_in": "r²SCAN+rVV10", "starting_structure": "a calculated one from the Materials Project"}, "ground_state": {"method": "r²SCAN+rVV10", "program": "dft", "energy_above_hull_meV_per_atom": 8, "magnetic_order": "antiferromagnetic", "kind_of_order_is_decided_in_this_method": false}, "notes_on_the_results": {"notes": ["The second strongest line, at 143 cm⁻¹, is 86% as strong as the strongest, so a small error could make them change places.", "The Born charges, as means over directions and each element's atoms, are 1.23 for Na, 3.55 for Gd and −1.20 for Cl. A line's dipole needn't follow from the mean Born charges, since their principal values run from −1.99 to −0.56 for Cl.", "The remaining notes are on the crystal's structure and ground state.", "The magnetic order is undecided, since the lowest states are too close to rank with confidence."]}, "run_times": {"this_property": ["r²SCAN+rVV10 finite-difference Γ-point phonons with their ground state (24 atoms, 16 k-points, spin-polarised): 7.0 min on 16 vCPUs (AMD EPYC).", "r²SCAN+rVV10 single point with Berry-phase polarisation, 37 runs (24 atoms, 36 k-points, spin-polarised): 15 to 46 s each on 16 vCPUs (AMD EPYC), summing to 21 min.", "HSE06 single point (24 atoms, 6 k-points, spin-polarised): 45 s on 16 vCPUs (AMD EPYC).", "HSE06 DFPT permittivity and Born charges with their ground state (24 atoms, 6 k-points, further k-points of its own for the field's response, spin-polarised): 5.0 min on 32 vCPUs (AMD EPYC).", "Together these used 10 vCPU-hours."]}}